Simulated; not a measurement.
{"step": "Ta(CH3O)3(NH)* + H* → Ta(CH3O)2(NH)* + CH3OH*", "face": "ε-TaN(10-11)", "about": "Part of a network of reactions for the thermal atomic layer deposition of TaN on itself. The slab was cut from the crystal at rev-vdW-DF2's lattice (a = 5.210, c = 2.913 Å), and is 9.2 Å thick, with its lowest 58% of atoms held and N outermost. In rev-vdW-DF2 it had the lowest surface energy of 12 endings with the film's own formula, of 4 low-index faces that aren't polar, each in its smallest cell. In rev-vdW-DF2's tests of this slab with Cl, CO and an adatom, a finer k-mesh than the energies' moved an energy of adsorption by up to 0.02 eV (0.7%), a wider cell (where the site was the same) by 0.006 eV (0.3%), and more held layers by 0.03 eV (1.1%), where the percentages are of those energies' mean size. Vibrations are taken on a rigid slab, so by the reduced mass the stretch of a bond to one of its N, other than H's, can be a quarter or more too low. The film is taken to be this form of the crystal, though it may grow in another, or be amorphous.", "method": "Plane-wave PAW DFT in our DFT code. rev-vdW-DF2 made the structures and vibrations, from starts that learned potentials proposed, and r²SCAN+rVV10, optB88-vdW and RPBE are single points on those structures. optB88-vdW is close kin to rev-vdW-DF2, so their agreement shows little, and RPBE has no dispersion, so it binds large fragments too weakly. A star marks what is adsorbed. Each fragment is alone in its cell on a clean face, where a film that grows is crowded and rough. Energies are electronic, with no zero-point energy unless they say so. The slab is Ta48N48, with its lowest 56 atoms held, in a cell of 1.12 nm² by 27.5 Å, with a dipole correction. Its k-mesh is 2×2 shifted for structures and 3×3 shifted for energies, which are extrapolated from a Gaussian smearing of 0.2 eV. Each energy had a search for lower electronic states. rev-vdW-DF2's also tested for a magnet, and the other methods have spin only where it found one. Wavenumbers are with the slab held still, so by the reduced mass the stretch of a bond to one of its atoms is too low, by up to about half where that atom is much the lighter. Reactants and products are each at their lowest found, and apart, from runs that aren't among those timed here. Atoms count as bonded within 1.22 times the sum of their covalent radii plus 0.1 Å, and hollows of different stacking aren't told apart.", "search": "The learned potential PET-MAD began 36 scans and 80 guesses with the bonds half made, and refined the lowest. Another learned potential climbed from 32 copies of the lowest tops. DFT tried 2 of the lowest paths, and a lower one may exist. Moves between sites and conformers are taken to be faster than the step. One calculator jumped between all these structures, which is the likely cause of any warning on its trajectory's energy.", "known_errors": ["Against 15 barriers of small molecules on Ru, Rh, Ir and NiAl, derived from measurements (three are those of functionals that match molecular beams, one of them RPBE), the mean absolute error was 0.41 eV (46% of the mean size) in rev-vdW-DF2, 0.50 (55%) in r²SCAN+rVV10, 0.35 (39%) in optB88-vdW and 0.16 (18%) in RPBE. On average rev-vdW-DF2 put the 7 from the gas 0.56 eV (77%) too low, the 5 splittings on the surface 0.29 eV (31%) too low and the 3 recombinations 0.28 eV (22%) too high. In rev-vdW-DF2, 29 differences between them of over 0.2 eV (0.87 on average) were 58% off, and 86% had the right sign. So rev-vdW-DF2 missed our pass mark (0.2 eV and 25%, with differences under 50% off and 85% right in sign). RPBE met it. Trends between faces are barely tested. No measured case had a halogen, a precursor or a large ligand, or was on Mo or a silicide.", "In all 26 whole reactions that were checked against tabulated enthalpies (of metal halides, carbonyls and RuO₄), all four methods put the way from the gaseous precursor to the film too far uphill, by a mean 1.6 to 1.9 eV a molecule (47% to 57% of the mean size). Their spread doesn't show this error, and how it's shared among the steps is unknown.", "A random 162 steps were searched again on PET-MAD alone, about three times as hard and from another seed. In rev-vdW-DF2 its top was over 0.1 eV lower (about 14% of a typical barrier) in 24, and that much higher in 11. Only 10 of the lower ones were converged saddles that lead to the products, and those were at most 0.5 eV lower.", "As a test of the program alone, VASP made r²SCAN+rVV10 single points on the same structures for 1099 steps of smaller fragments without spin. Its barriers differed from our DFT code's by a mean 0.004 eV (0.6% of their mean size), and by at most 0.03."], "outcome": "On the lowest proposed path DFT couldn't converge this step's saddle, so the barrier is only an estimate, which may be too high or too low. The top is no stationary point: DFT relaxed it with its reacting coordinates held where PET-MAD's path was highest, and with springs on any other bond within the adsorbate that was about to part. Its distances from the slab were held too, as a first relaxation slid away from that point or was otherwise unsound. ", "reaction_energy_eV": {"rev-vdW-DF2": 0.92, "r²SCAN+rVV10": 0.95, "optB88-vdW": 0.92, "RPBE": 0.52, "range": "0.43 eV, 52% of their mean size (0.03 eV without RPBE)", "signs": "agree"}, "in_rev-vdW-DF2": {"apart": {"Ta(CH3O)3(NH)*": "Ta to 2 N and 4 Ta; O to 1 Ta (×2); N to 2 Ta", "H*": "H to 2 Ta", "Ta(CH3O)2(NH)*": "Ta to 1 N and 4 Ta; O to 1 Ta; N to 2 Ta", "CH3OH*": "O to 1 Ta"}, "at_the_top": {"bonds_to_the_slab_Å": {"Ta1–N(s)": [1.98, 2.15], "Ta1–Ta(s)": [2.8, 3.12, 3.18, 3.51], "O6–Ta(s)": [2.5], "O16–Ta(s)": [2.12], "N17–Ta(s)": [2.2, 2.21]}, "own_bonds_Å": {"C2–O6": 1.44, "Ta1–O11": 1.9, "C7–O11": 1.4, "Ta1–O16": 2.09, "C12–O16": 1.43, "Ta1–N17": 2.14}, "bader_charge_e": -0.2, "bader_charges_e": {"Ta1": 2.18, "C2": 0.45, "O6": -1.15, "C7": 0.56, "O11": -1.16, "C12": 0.48, "O16": -1.19, "N17": -1.43}, "work_function_eV": {"clean": 4.28, "with_it": 2.82}, "d_band_centre_of_the_bonded_atoms_when_clean_eV": 0.92, "largest_move_of_a_slab_atom_Å": 0.15, "wavenumbers_cm-1": "134i 21i 17 47 60 64 101 105 132 133 145 158 171 175 193 202 212 233 301 365 441 454 469 504 515 566 846 967 1001 1007 1121 1130 1138 1140 1146 1154 1223 1403 1407 1417 1430 1432 1439 1442 1447 1459 2857 2901 2913 2956 2959 2966 2982 3005 3031 3241 3506", "structure_Å": "Ta1 0.00 0.00 1.11; C2 2.13 3.99 2.35; H3 2.31 5.08 2.23; H4 3.04 3.44 2.10; H5 1.84 3.80 3.39; O6 1.11 3.52 1.45; C7 -0.57 -0.61 4.30; H8 0.03 0.08 4.92; H9 -0.32 -1.64 4.58; H10 -1.64 -0.43 4.51; O11 -0.30 -0.40 2.94; C12 2.72 0.48 2.71; H13 3.70 0.94 2.55; H14 2.85 -0.57 3.02; H15 2.17 1.03 3.50; O16 1.98 0.55 1.49; N17 -1.71 1.20 0.66; H18 -2.47 0.78 1.23; H19 0.26 4.01 1.50; Ta(s) -1.47 0.18 -1.27; Ta(s) 0.54 -2.43 -0.87; Ta(s) 0.54 2.84 -0.89; N(s) 0.58 0.80 -0.80; Ta(s) 2.69 0.16 -0.47; N(s) -0.99 -1.43 0.15; Ta(s) -2.64 2.82 -0.51"}}, "run_times": ["a search for a fragment's poses with the learned potential PET-MAD (114 atoms): 1,458 s on 16 vCPUs (Intel Xeon).", "a search for a step's saddles with the learned potential PET-MAD (115 atoms): 6,946 s on 16 vCPUs (Intel Xeon).", "rev-vdW-DF2 search for a saddle and its ends in our DFT code, with the learned potential PET-MAD choosing the steps (115 atoms): 7,811 s on 16 vCPUs (AMD EPYC).", "rev-vdW-DF2 relaxation of a slab in our DFT code (96 atoms): 72 s on 16 vCPUs (AMD EPYC).", "rev-vdW-DF2 single point on a slab in our DFT code, with a search for lower electronic states, 3 runs (96 to 115 atoms): 88 to 683 s each on 16 vCPUs (AMD EPYC, Intel Xeon).", "r²SCAN+rVV10 single point on a slab in our DFT code, with a search for lower electronic states, 2 runs (96 to 115 atoms): 280 to 397 s each on 16 vCPUs (AMD EPYC).", "optB88-vdW single point on a slab in our DFT code, with a search for lower electronic states, 2 runs (96 to 115 atoms): 97 to 127 s each on 16 vCPUs (AMD EPYC, Intel Xeon).", "RPBE single point on a slab in our DFT code, with a search for lower electronic states, 2 runs (96 to 115 atoms): 103 to 123 s each on 16 vCPUs (AMD EPYC, Intel Xeon).", "searches for saddles and their ends with a learned potential, and not DFT (115 atoms): 36 s on one shared H100.", "rev-vdW-DF2 relaxation of a held top in our DFT code, with the learned potential PET-MAD choosing the steps (115 atoms): 192 s on 16 vCPUs (Intel Xeon).", "rev-vdW-DF2 force constants of an adsorbate by finite differences in our DFT code, 4 runs (115 atoms): 932 to 1,268 s each on 16 vCPUs (Intel Xeon)."]}